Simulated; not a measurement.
{"formula": "YN", "space_group": "Fm-3m", "property": "doping limits", "method": {"name": "r²SCAN supercells of the charged native defects, at one k-point, corrected for their size, and set against HSE06's band edges", "program": "VASP 6.6.1, with our DFT code for the band edges and the permittivity, and pydefect 0.10.1 for the correction", "known_error": "Where two crystals' limits differed by 0.75 eV or more, the one with the lower value had reached the higher measured carrier density in 26 of 26 p-type pairs, mostly against three oxides, and 36 of 47 n-type ones, and in wide gaps the limits can be too hopeful by 0.7 eV or more."}, "notes": ["The limits are from vacancies of Y and N; interstitial Y and N; the antisites N on Y and Y on N. Net charges are in brackets, with any spin. With its electrons paired, each is taken at its usual charges, or, if it has none, at growing charges of both signs, up to one that is too great for it, and beyond 4 only as far as its ions' full charges lead. Unpaired electrons are tried where one of those states has a level for them. A listed state needn't be the defect's stable one anywhere in the gap, and at a high charge may include carriers that the host traps beside it. The supercell has 54 atoms, and its images lie 10.4 Å apart. There, at one mean-value k-point, away from Γ, VASP relaxed 57 defect structures with PBEsol, and then, with r²SCAN, each defect's best at each charge that it held. A relaxation stops, often at its first step in the second functional, once it is predicted to gain under 4 meV more in the first or 8 meV in the second, and that gain is counted. One that runs out of steps may have up to 50 meV left. The size correction (after Kumagai and Oba) uses a static permittivity of 79.", "A limit is the Fermi level at which the first of these native defects costs nothing, and says nothing of whether a dopant dissolves or is shallow."], "structure": {"cell": {"a": 4.896}, "sites": [["Y", "4a", 0, 0, 0], ["N", "4b", 0.5, 0.5, 0.5]], "relaxed_in": "r²SCAN", "starting_structure": "a measured one from the Crystallography Open Database"}, "values": {"host_band_gap_eV": 1.1, "p_type_limit_above_valence_band_eV": 0.05, "n_type_limit_below_conduction_band_eV": -2.58, "growth_for_these_limits": "the best for each doping"}, "ground_state": {"method": "r²SCAN", "program": "our DFT code", "energy_above_hull_meV_per_atom": 0, "magnetic_order": "none"}, "notes_on_the_results": {"notes": ["Aligned by the mean electrostatic potential, HSE06's valence-band top lies 0.49 eV below r²SCAN's, and its conduction-band bottom 0.02 eV above r²SCAN's, whose gap is 0.59 eV with the supercell's settings. The chemical potentials are bounded by the crystal's competing phases, calculated in our DFT code with r²SCAN at 0 K, and by N₂ at 1000 K and 1 bar, with free energies from CODATA and the NIST-JANAF tables. Any lower form of its own formula is ignored.", "p-type limit: 0.05 eV, counted from the valence-band top into the gap. With the Fermi level there, the N vacancy (3+) costs nothing. By HSE06's edges that is too near the edge to tell whether p-type doping is hindered. This is in the growth that favours p-type doping most, with chemical potentials, counted from the elements at 0 K, of −2.89 eV for Y and −1.03 eV for N, in equilibrium with N₂ gas at 1000 K and 1 bar.", "In that growth, with the Fermi level at the valence-band top, the formation energies, in the order in which the donors would pin it, are −0.16 eV for the N vacancy (3+), 0.05 eV for the N vacancy (2+, spin 1/2), 2.53 eV for interstitial N (3+), 7.57 eV for Y on N (6+), 2.53 eV for interstitial N (2+, spin 1/2), 6.54 eV for Y on N (5+, spin 1/2), 1.39 eV for the N vacancy (+), 7.30 eV for Y on N (4+), 6.14 eV for interstitial Y (3+), 8.70 eV for Y on N (3+, spin 1/2), 2.94 eV for interstitial N (+, spin 1), 6.57 eV for N on Y (2+), 10.13 eV for Y on N (2+) and 7.17 eV for N on Y (+, spin 1/2). Where a defect costs more at a greater charge, by these energies it never takes that charge with the Fermi level in the gap. Around the N vacancy (3+), its 6 nearest Y (at first 2.45 Å away) move about 0.2 Å outwards.", "n-type limit: −2.58 eV, counted from the conduction-band bottom into the gap, and so inside the band. Only with the Fermi level there would the Y vacancy (3−) cost nothing. This is in the growth that favours n-type doping most, with chemical potentials, counted from the elements at 0 K, of 0.00 eV for Y and −3.92 eV for N, in equilibrium with elemental Y.", "In that growth, with the Fermi level at the conduction-band bottom, the formation energies, in the order in which the acceptors would pin it, are 7.73 eV for the Y vacancy (3−), 10.29 eV for interstitial N (3−), 14.02 eV for N on Y (4−), 8.58 eV for the Y vacancy (2−, spin 1/2), 13.48 eV for N on Y (3−, spin 1/2), 6.19 eV for interstitial N (−), 12.97 eV for N on Y (2−, spin 1) and 12.99 eV for N on Y (−, spin 1/2). Where a defect costs more at a greater charge, by these energies it never takes that charge with the Fermi level in the gap. Around the Y vacancy (3−), its 6 nearest N (at first 2.45 Å away) move about 0.2 Å outwards.", "N on Y (4+) and N on Y (3+) are left out, since each doesn't hold that charge here, and takes electrons from the valence band or from distant atoms. The N vacancy (3−), the N vacancy (−), the N vacancy (2−), interstitial N (2−), N on Y (6−), N on Y (5−), Y on N (2−) and Y on N (−) are left out, since each doesn't hold that charge here, and gives electrons to the conduction band or to distant atoms. Whether a defect holds a charge was tested only in PBEsol or r²SCAN, so a state that is left out might be held with the Fermi level between r²SCAN's band edge and HSE06's. The p-type limit lies beyond r²SCAN's own band edge, so such a state could pin the Fermi level sooner. A hole or an electron in a wide orbital that is made of a band's own states is taken to move with that band's edge from r²SCAN to HSE06. The formation energies above include that change, which is 0.04 eV for Y on N (2+), 0.97 eV for Y on N (6+), 0.02 eV for Y on N (3+, spin 1/2) and 0.49 eV for the Y vacancy (2−, spin 1/2). Far inside a band, a charge state that wasn't calculated can form first. So may one that the defect doesn't hold at the band's edge. Such a limit can therefore be too hopeful, by up to about 1 eV.", "The remaining notes are on the crystal's structure and ground state.", "At its size, the gap in r²SCAN is typically 20 to 40% too narrow, by our tests, and can be under half the real one."]}, "run_times": {"this_property": ["Our DFT code, r²SCAN single point (2 atoms, 7×7×7 k-mesh): 4 s on 4 vCPUs (AMD EPYC).", "Our DFT code, HSE06 single point (2 atoms, 8×8×8 k-mesh): 4 s on 16 vCPUs (AMD EPYC).", "Our DFT code, r²SCAN single point with band energies (2 atoms, 9×9×9 k-mesh, bands at 4 k-points): 7 s on 4 vCPUs (Intel Xeon).", "Our DFT code, r²SCAN DFPT Γ-point phonons, permittivity and Born charges with their ground state (2 atoms, 9×9×9 k-mesh, 15×15×15 k-mesh for the density and further k-points of its own for the field's response): 22 s on 4 vCPUs (Intel Xeon).", "pydefect, finite-size charge corrections, 81 runs: 2 to 3 s each on 4 vCPUs, summing to 2.8 min.", "Its runs, timed or not, include those on the perfect crystal, and any on an element, but not those behind its hull of competing phases."]}}